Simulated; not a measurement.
{"formula": "Ba10MgMn6O24F2", "space_group": "P1", "property": "orbital make-up of the electronic states", "method": {"name": "r²SCAN+U (U = 1.7 eV on Mn), with Löwdin's projections of the states", "program": "our DFT code", "known_error": "In our tests on eleven compounds of Cr to Ni, VASP's U, which acts on other orbitals than our DFT code's, gave the d states 1 to 9 points more of the valence edge, in one made the lowest empty state another band's, and moved the d states' centre up by up to 0.4 eV and the anion's p down by up to 0.6 in the five where those were compared, while another choice of orbitals often changes a share by 10 to 60% of itself."}, "notes": ["Our DFT code projects the states on free atoms' orbitals, made orthogonal by Löwdin's method, and our own script averages over energy, so counts and shares are approximate.", "A shell's centre is the mean energy of the middle 80% of its filled states, over all its element's atoms, and its marks are the means around their 10% and 90% points. Its count includes its share of the bonds, so a formally empty shell has one too.", "What a shell has below the lowest energy that is counted, as in the 2s bands of N, O and F, is left out, so its count can be short.", "Energies are from the valence-band top, and states are counted down to −12 eV, or −17 for Ba 5p. A shell may have gaps between its marks, so its centre is a mean and needn't be a level. Weight in a distant band can pull a mark far out, and the centre too.", "The U lowers the filled states of the shell that it acts on and raises the empty ones, so these figures depend on its size.", "The shares of the highest filled and the lowest empty state are means over any states that are degenerate with them. Those within 0.3 eV can differ, since a flatter band nearby can outweigh that state.", "The rest of the states lies in shells that aren't named, such as most elements' outer s, or in no orbital, as between the atoms. Most metals' empty p shells aren't projected on, so their neighbours' counts and shares take in part of that weight.", "The empty d shell of Ba is projected on for the shares, and not for the counts.", "The d shell of Ba is wide enough to take in part of the neighbours' states, so its weight in the filled states can be too high.", "These states are calculated without spin–orbit coupling, which would split Ba 5p.", "The remaining notes are on the crystal's structure and ground state.", "In our tests on oxides, the gap in r²SCAN with a U missed measured ones by 0.5 eV on average, and was about as often too wide as too narrow.", "r²SCAN+U can choose the wrong magnetic order, or give one to a crystal that really has none."], "caution": "The crystal's structure or ground state is in some doubt; see the notes after the results.", "structure": {"cell": {"a": 8.08, "b": 10.256, "c": 10.353, "alpha": 119.39, "beta": 89.52, "gamma": 92.46}, "sites": [["Ba", "1a", 0, 0, 0], ["Ba", "1a", -0.0071, 0.7168, 0.5018], ["Ba", "1a", 0.221, 0.3287, 0.4366], ["Ba", "1a", 0.2506, 0.6614, 0.0786], ["Ba", "1a", 0.4731, 0.2427, 0.9897], ["Ba", "1a", 0.5045, 0.7487, 0.7661], ["Ba", "1a", 0.5496, 0.9598, 0.4832], ["Ba", "1a", 0.7067, 0.3347, 0.4176], ["Ba", "1a", 0.7589, 0.6631, 0.0957], ["Ba", "1a", 0.8794, 0.2386, 0.7757], ["Mg", "1a", 0.1915, 0.0689, 0.6159], ["Mn", "1a", -0.0118, 0.6177, 0.7835], ["Mn", "1a", 0.0237, 0.9576, 0.36], ["Mn", "1a", 0.4789, 0.5899, 0.3818], ["Mn", "1a", 0.4887, 0.3478, 0.7188], ["Mn", "1a", 0.4909, 0.0161, 0.1475], ["Mn", "1a", 0.9823, 0.3858, 0.1352], ["O", "1a", -0.0245, 0.5072, 0.5972], ["O", "1a", -0.0097, 0.5205, 0.8773], ["O", "1a", 0.0181, 0.8758, 0.1648], ["O", "1a", 0.0302, 0.5714, 0.2163], ["O", "1a", 0.0497, 0.1481, 0.5205], ["O", "1a", 0.1136, 0.2878, -0.002], ["O", "1a", 0.16, 0.7316, 0.8328], ["O", "1a", 0.1917, 0.8912, 0.4176], ["O", "1a", 0.3342, 0.0401, 0.054], ["O", "1a", 0.3283, 0.6663, 0.5076], ["O", "1a", 0.3809, 0.1818, 0.7152], ["O", "1a", 0.4551, 0.4601, 0.6354], ["O", "1a", 0.4513, 0.4011, 0.2903], ["O", "1a", 0.4567, 0.1043, 0.3325], ["O", "1a", 0.5175, 0.4608, 0.9081], ["O", "1a", 0.4911, 0.6595, 0.2642], ["O", "1a", 0.5121, 0.8292, 0.0775], ["O", "1a", 0.6643, 0.0938, 0.118], ["O", "1a", 0.6579, 0.6333, 0.483], ["O", "1a", 0.6599, 0.2532, 0.6175], ["O", "1a", 0.7923, 0.3633, 0.0569], ["O", "1a", 0.8262, 0.7322, 0.8427], ["O", "1a", 0.8424, 0.8766, 0.3889], ["O", "1a", 0.9823, 0.3197, 0.2564], ["F", "1a", 0.0593, 0.9968, 0.7236], ["F", "1a", 0.6493, 0.0101, 0.7573]], "relaxed_in": "r²SCAN+U (U = 1.7 eV on Mn)", "starting_structure": "a calculated one from the Materials Project"}, "values": {"filled_shells": {"Ba 5p": {"electrons_per_atom": 5.9, "centre_eV": -11.75, "lower_mark_eV": -12.0, "upper_mark_eV": -10.8}, "Mn 3d": {"electrons_per_atom": 4.8, "centre_eV": -4.59, "lower_mark_eV": -6.1, "upper_mark_eV": -1.1}, "O 2p": {"electrons_per_atom": 5.1, "centre_eV": -3.3, "lower_mark_eV": -5.1, "upper_mark_eV": -1.6}, "F 2p": {"electrons_per_atom": 5.8, "centre_eV": -4.53, "lower_mark_eV": -5.8, "upper_mark_eV": -3.6}}, "shares_within_0.3_eV_of_the_valence_band_top_percent": {"O 2p": 58, "Mn 3d": 35, "Ba 5d": 3, "the rest": 4}, "shares_within_0.3_eV_of_the_conduction_band_bottom_percent": {"Mn 3d": 49, "O 2p": 41, "Ba 5d": 4, "the rest": 6}, "shares_of_the_highest_filled_state_percent": {"O 2p": 58, "Mn 3d": 35, "Ba 5d": 3, "the rest": 4}, "shares_of_the_lowest_empty_state_percent": {"Mn 3d": 51, "O 2p": 39, "Ba 5d": 3, "the rest": 6}, "other_spins_edge_below_the_valence_band_top_eV": 1.6, "other_spins_edge_above_the_conduction_band_bottom_eV": 0.99, "top_and_bottom_have_opposite_spins": false}, "ground_state": {"method": "r²SCAN+U", "program": "our DFT code", "energy_above_hull_meV_per_atom": 106, "magnetic_order": "ferromagnetic", "kind_of_order_is_decided_in_this_method": false}, "notes_on_the_results": {"notes": ["The highest energy at which Ba 5p holds most of the states is −11.29 eV, and the next band begins 5.00 eV above that.", "The remaining notes are on the crystal's structure and ground state.", "The magnetic order is undecided, since the lowest states are too close to rank with confidence.", "The electrons with a U may settle in several states, and this is the lowest that a search found in this cell."]}, "run_times": {"this_property": ["Our DFT code, r²SCAN+U single point with density of states, 2 runs (43 atoms, 3×3×3 k-mesh, 294-point k-mesh for the density of states, spin-polarised): 16 to 19 min each on 16 vCPUs (AMD EPYC).", "Of these, the runs added for the analysis of the shells (methods run: r²SCAN+U) used 4.4 vCPU-hours.", "Of these, the runs added for the analysis of the band edges (methods run: r²SCAN+U) used 5.2 vCPU-hours.", "A calculation may also rest on runs that weren't added for it."]}}